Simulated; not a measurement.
{"formula": "Hf2Pd2AlSb", "space_group": "I-42d", "property": "band gap", "method": {"name": "HSE06, without phonons or spin–orbit coupling, but for the values that name the coupling", "program": "dft", "known_error": "In our tests on nine compounds of Pd, Pt or Ir without moments, none an oxide, fluoride or chloride, HSE06 missed the measured gap by 0.3 eV on average, either way."}, "notes": ["The change that spin–orbit coupling makes to the gap is from HSE06 made self-consistent with it."], "values": {"band_gap_eV": 0.69, "gap_type": "direct", "valence_top_at": "Γ", "conduction_bottom_at": "Γ", "least_direct_gap_eV": 0.69, "band_gap_with_spin_orbit_eV": 0.67, "gap_type_with_spin_orbit": "indirect, but nearly direct", "least_direct_gap_with_spin_orbit_eV": 0.69}, "structure": {"cell": {"a": 6.245, "c": 12.492}, "sites": [["Hf", "8c", 0, 0, 0.2449], ["Pd", "8d", 0.2425, 0.25, 0.125], ["Al", "4a", 0, 0, 0], ["Sb", "4b", 0, 0, 0.5]], "relaxed_in": "r²SCAN", "starting_structure": "a calculated one from the Open Quantum Materials Database"}, "ground_state": {"method": "r²SCAN", "program": "dft", "energy_above_hull_meV_per_atom": 0, "band_gap_eV": 0.58, "band_gap_with_spin_orbit_eV": 0.56, "magnetic_order": "none"}, "run_times": {"this_property": ["HSE06 single point with band energies, 2 runs (12 atoms): 17 s (16 k-points, bands at 1 k-point) and 58 s (75 k-points, bands at 8 k-points) on 16 vCPUs (AMD EPYC).", "HSE06+SOC single point with band energies (12 atoms, 16 k-points, bands at 1 k-point): 61 s on 32 vCPUs (AMD EPYC).", "Together these used 53 vCPU-minutes."]}}